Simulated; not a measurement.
{"formula": "Eu6RuO12", "space_group": "R-3", "property": "magnetic ground state among collinear orders", "method": {"name": "r²SCAN", "program": "dft", "known_error": "On compounds whose moments are Eu's in our tests, it told rightly whether a magnet has a net moment or is an antiferromagnet in 40 of 65, gave a net moment to 25 of the 51 antiferromagnets, and gave moments to all 6 that have no magnetic order. Its competing phases and elements may have used any of our builds. Put on one zero, their energies agreed within 0.13 meV per atom in nine of ten, but about one magnetic run in fifty ended in another state."}, "notes": ["The moments are spins alone, and a site's is that within a sphere whose radius is about 0.4 of its atom's shortest bond. That holds only a third to three quarters of a 4d or 5d ion's spin.", "A label such as O1 counts that element's sites, in the structure's order.", "The polarisation is averaged over about 0.1 eV.", "r²SCAN can make the volume of a compound of divalent Eu 5% too small. It also binds trivalent Eu too weakly, by about 0.6 eV for each Eu atom beyond its usual error, in our test against measurement.", "r²SCAN can give a metal moments that are too large, or that the real one lacks, and can choose the wrong order."], "caution": "Some of these results are doubtful; see the notes after them.", "structure": {"cell": {"a": 9.867, "c": 9.506}, "sites": [["Eu", "18f", 0.0494, 0.2587, 0.6528], ["Ru", "3a", 0, 0, 0], ["O", "18f", 0.0343, 0.2259, 0.4026], ["O", "18f", 0.0443, 0.1881, 0.8926]], "relaxed_in": "r²SCAN", "starting_structure": "a guess, made by putting other elements into another crystal's structure, and relaxing or resizing it with learned potentials"}, "values": {"magnetic_order": "ferromagnetic", "kind_of_order_is_decided_in_this_method": false, "net_moment_μB_per_formula_unit": 38.0, "magnetisation_T": 1.66, "site_moments_μB": {"Eu": 5.9, "Ru": 1.57, "O1": -0.21, "O2": 0.04}, "spin_polarisation_at_fermi_level_percent": 100, "whole_band_gap_of_the_insulating_spin_eV": 2.31, "list_of_orders": [{"order": "parallel spins", "energy_meV_per_magnetic_atom": 0}, {"order": "Eu opposed to Ru (spins opposed in none of the Ru–Ru pairs at 6.52 Å, none of the Eu–Eu pairs at 3.58 Å and all of the Eu–Ru pairs at 3.58 Å)", "energy_meV_per_magnetic_atom": 3.7}, {"order": "spins opposed in half of the Ru–Ru pairs at 6.52 Å, none of the Eu–Eu pairs at 3.58 Å and none of the Eu–Ru pairs at 3.58 Å", "energy_meV_per_magnetic_atom": 11.7}, {"order": "spins opposed in all of the Ru–Ru pairs at 6.52 Å, none of the Eu–Eu pairs at 3.58 Å and none of the Eu–Ru pairs at 3.58 Å", "energy_meV_per_magnetic_atom": 19.9}]}, "ground_state": {"method": "r²SCAN", "program": "dft", "energy_above_hull_meV_per_atom": 0}, "notes_on_the_results": {"notes": ["By their coarse meshes of k-points, the list's energies can be several meV off.", "Its Eu has a moment of about 6 μB, which marks it as trivalent, or nearly so. The real trivalent ion has no moment in its ground state, since its orbital moment, which is left out here, cancels its spin. r²SCAN also puts its one empty majority-spin 4f level at or just above the Fermi level, which closes any real gap or makes it far too narrow.", "The magnetic order is undecided, since the lowest states are too close to rank with confidence. One of them has a net moment of 32.0 μB per formula unit, and the values are for another.", "This is the lowest state found from 20 collinear starts. The list's distances and energies, per Eu or Ru atom, are from rougher runs with fewer k-points, on the structure relaxed from parallel spins. With the two compared states relaxed and with the full k-points, the best other state lies 1.4 meV per Eu or Ru atom higher. The list leaves out further states, from +14.5 up.", "It is a half-metal, with its gap in the minority spin. r²SCAN puts europium's filled 4f states too high, which often closes a gap, and then makes its magnetic order and spin polarisation unreliable. In that functional the crystal's electrons nearly fill whole bands, so the real one may well be a semiconductor.", "The ground state leaves out spin–orbit coupling, which is strong on Ru, and can change or remove the moments, and with them the order and any gap."]}}